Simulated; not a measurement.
{"step": "Ni(CH3CH(CH3)NCHCHNC(CH3)CH3)(iPr-dad)* → Ni(iPr-dad)* + CH3CH(CH3)NCHCHNC(CH3)CH3*", "abbreviations": {"iPr-dad": "1,4-diisopropyl-1,4-diazabutadiene, C8H16N2"}, "face": "NiAl(110)", "about": "Part of a network of reactions for the thermal atomic layer deposition of NiAl on itself. The slab was cut from the crystal at rev-vdW-DF2's lattice (a = 2.881 Å), and is 6.2 Å thick, with its lowest 50% of atoms held and Al and Ni outermost. In rev-vdW-DF2 it had the lowest surface energy of 8 endings of 5 low-index faces that aren't polar, each in its smallest cell, at chemical potentials midway between those of the film's equilibria with its two neighbouring solids. In rev-vdW-DF2's tests of this slab with Cl, CO and an adatom, a finer k-mesh than the energies' moved an energy of adsorption by up to 0.02 eV (1.2%), a wider cell (where the site was the same) by 0.01 eV (1.1%), and more held layers by 0.04 eV (2.9%), where the percentages are of those energies' mean size.", "method": "Plane-wave PAW DFT in our DFT code. rev-vdW-DF2 made the structures and vibrations, from starts that learned potentials proposed, and r²SCAN+rVV10, optB88-vdW and RPBE are single points on those structures. optB88-vdW is close kin to rev-vdW-DF2, so their agreement shows little, and RPBE has no dispersion, so it binds large fragments too weakly. A star marks what is adsorbed. Each fragment is alone in its cell on a clean face, where a film that grows is crowded and rough. Energies are electronic, with no zero-point energy unless they say so. The slab is Al56Ni56, with its lowest 56 atoms held, in a cell of 1.64 nm² by 25 Å, with a dipole correction. Its k-mesh is 2×2 shifted for structures and 3×3 for energies, which are extrapolated from a Gaussian smearing of 0.2 eV. Each energy had a search for lower electronic states. rev-vdW-DF2's also tested for a magnet, and the other methods have spin only where it found one. Wavenumbers are with the slab held still, so by the reduced mass the stretch of a bond to one of its atoms is too low, by up to about half where that atom is much the lighter. Reactants and products are each at their lowest found, and apart, from runs that aren't among those timed here. Atoms count as bonded within 1.22 times the sum of their covalent radii plus 0.1 Å, and hollows of different stacking aren't told apart.", "search": "The learned potential PET-MAD began 96 scans, and refined the lowest, which it also tried at 72 other places. Another learned potential climbed from 32 copies of the lowest tops. A second search began from a low pose of Ni(CH3CH(CH3)NCHCHNC(CH3)CH3)(iPr-dad)* that DFT had relaxed. DFT tried 3 of the lowest paths, and a lower one may exist. Moves between sites and conformers are taken to be faster than the step. One calculator jumped between all these structures, which is the likely cause of any warning on its trajectory's energy. This is a second and harder search, whose top is given in place of the first one's.", "known_errors": ["Against 15 barriers of small molecules on Ru, Rh, Ir and NiAl, derived from measurements (three are those of functionals that match molecular beams, one of them RPBE), the mean absolute error was 0.41 eV (46% of the mean size) in rev-vdW-DF2, 0.50 (55%) in r²SCAN+rVV10, 0.35 (39%) in optB88-vdW and 0.16 (18%) in RPBE. On average rev-vdW-DF2 put the 7 from the gas 0.56 eV (77%) too low, the 5 splittings on the surface 0.29 eV (31%) too low and the 3 recombinations 0.28 eV (22%) too high. In rev-vdW-DF2, 29 differences between them of over 0.2 eV (0.87 on average) were 58% off, and 86% had the right sign. So rev-vdW-DF2 missed our pass mark (0.2 eV and 25%, with differences under 50% off and 85% right in sign). RPBE met it. Trends between faces are barely tested. No measured case had a halogen, a precursor or a large ligand, or was on Mo or a silicide.", "In all 26 whole reactions that were checked against tabulated enthalpies (of metal halides, carbonyls and RuO₄), all four methods put the way from the gaseous precursor to the film too far uphill, by a mean 1.6 to 1.9 eV a molecule (47% to 57% of the mean size). Their spread doesn't show this error, and how it's shared among the steps is unknown.", "A random 162 steps were searched again on PET-MAD alone, about three times as hard and from another seed. In rev-vdW-DF2 its top was over 0.1 eV lower (about 14% of a typical barrier) in 24, and that much higher in 11. Only 10 of the lower ones were converged saddles that lead to the products, and those were at most 0.5 eV lower.", "As a test of the program alone, VASP made r²SCAN+rVV10 single points on the same structures for 1099 steps of smaller fragments without spin. Its barriers differed from our DFT code's by a mean 0.004 eV (0.6% of their mean size), and by at most 0.03."], "outcome": "The top is a saddle that was converged on DFT's forces, with a negative curvature along its mode. DFT relaxations from its two sides gave the structures before and after it. Those could stop at 0.05 eV/Å, so either may be a shelf and no true minimum.", "reaction_energy_eV": {"rev-vdW-DF2": -0.37, "r²SCAN+rVV10": -0.33, "optB88-vdW": -0.35, "RPBE": -1.34, "range": "1.01 eV, 169% of their mean size (0.04 eV without RPBE)", "signs": "agree"}, "in_rev-vdW-DF2": {"apart": {"Ni(CH3CH(CH3)NCHCHNC(CH3)CH3)(iPr-dad)*": "Ni to 2 Al and 1 Ni; N to 1 Al and 1 Ni; C to 1 Al and 1 Ni; C to 1 Ni (×2); N to 1 Al (×2)", "Ni(iPr-dad)*": "Ni to 2 Al and 2 Ni", "CH3CH(CH3)NCHCHNC(CH3)CH3*": "N to 1 Al; C to 1 Ni; C to 1 Al and 1 Ni; N to 1 Al and 1 Ni"}, "along_the_path": {"before": {"eV_against_the_top_on_the_structures_mesh": -0.23, "parting_Ni1–C38_Å": 2.04, "bonded": "Ni to 2 Al and 1 Ni; C to 1 Al; N to 1 Al and 1 Ni; N to 1 Al"}, "top": {"eV_against_the_top_on_the_structures_mesh": 0.0, "parting_Ni1–C38_Å": 2.77, "bonded": "Ni to 2 Al and 1 Ni; C to 1 Al; N to 1 Al and 1 Ni; N to 1 Al"}, "after": {"eV_against_the_top_on_the_structures_mesh": -0.26, "parting_Ni1–C38_Å": 4.01, "bonded": "Ni to 2 Al and 1 Ni; C to 1 Al; N to 1 Al and 1 Ni; N to 1 Al"}}, "at_the_top": {"bonds_to_the_slab_Å": {"Ni1–Al(s)": [2.38, 2.39], "Ni1–Ni(s)": [2.75], "C32–Al(s)": [2.1], "N37–Al(s)": [1.9], "N37–Ni(s)": [2.06], "N42–Al(s)": [1.93]}, "own_bonds_Å": {"C2–C6": 1.53, "C6–C8": 1.53, "Ni1–N12": 2.02, "C6–N12": 1.48, "N12–C13": 1.31, "C13–C15": 1.42, "Ni1–N17": 2.01, "C15–N17": 1.31, "N17–C18": 1.48, "C18–C20": 1.53, "C18–C24": 1.53, "C28–C32": 1.52, "C32–C33": 1.53, "C32–N37": 1.53, "N37–C38": 1.43, "C38–C40": 1.39, "C40–N42": 1.36, "N42–C43": 1.49, "C43–C45": 1.53, "C43–C49": 1.53}, "bader_charge_e": -2.43, "bader_charges_e": {"Ni1": -0.22, "C2": 0.03, "C6": 0.32, "C8": 0.01, "N12": -1.06, "C13": 0.55, "C15": 0.55, "N17": -1.06, "C18": 0.33, "C20": 0.03, "C24": 0.01, "C28": 0.01, "C32": -0.25, "C33": 0.01, "N37": -1.3, "C38": 0.25, "C40": 0.42, "N42": -1.34, "C43": 0.32, "C45": 0.02, "C49": 0.02}, "work_function_eV": {"clean": 4.87, "with_it": 3.66}, "d_band_centre_of_the_bonded_atoms_when_clean_eV": -1.54, "largest_move_of_a_slab_atom_Å": 0.18, "structure_Å": "Ni1 0.00 0.00 1.87; C2 -3.06 -1.34 4.50; H3 -2.65 -1.75 5.44; H4 -4.10 -1.69 4.40; H5 -3.06 -0.25 4.57; C6 -2.24 -1.82 3.30; H7 -2.77 -1.49 2.38; C8 -2.11 -3.34 3.28; H9 -1.47 -3.67 2.45; H10 -3.10 -3.81 3.14; H11 -1.69 -3.72 4.23; N12 -0.92 -1.16 3.25; C13 -0.12 -1.42 4.25; H14 -0.39 -2.10 5.06; C15 1.14 -0.76 4.27; H16 1.83 -0.93 5.11; N17 1.42 0.06 3.29; C18 2.70 0.79 3.41; H19 2.75 1.46 2.53; C20 2.75 1.65 4.67; H21 3.60 2.34 4.62; H22 2.87 1.03 5.57; H23 1.83 2.24 4.79; C24 3.90 -0.16 3.35; H25 4.84 0.43 3.32; H26 3.93 -0.82 4.23; H27 3.86 -0.78 2.44; C28 1.84 4.56 2.84; H29 2.52 3.85 2.35; H30 2.42 5.46 3.07; H31 1.51 4.13 3.80; C32 0.66 4.93 1.95; C33 -0.32 5.76 2.78; H34 0.16 6.68 3.12; H35 -0.66 5.20 3.68; H36 -1.22 6.05 2.21; N37 -0.04 3.71 1.35; C38 -0.47 2.70 2.26; H39 0.28 2.35 2.96; C40 -1.79 2.42 2.62; H41 -1.88 1.85 3.56; N42 -2.95 2.79 2.00; C43 -4.10 3.11 2.89; H44 -4.94 3.30 2.19; C45 -4.52 1.96 3.80; H46 -4.64 1.03 3.23; H47 -3.80 1.79 4.62; H48 -5.49 2.21 4.27; C49 -3.85 4.41 3.66; H50 -3.01 4.30 4.36; H51 -3.62 5.23 2.96; H52 -4.75 4.69 4.24; Al(s) -1.17 -0.97 0.03; Al(s) 1.32 0.71 0.02; Ni(s) -1.08 1.45 -0.21; Al(s) 1.25 5.84 0.15; Al(s) -1.19 4.20 -0.09; Ni(s) 1.22 3.14 -0.17; Al(s) -3.43 2.44 0.17"}}, "run_times": ["a search for a fragment's poses with the learned potential PET-MAD (164 atoms): 5,564 s on 16 vCPUs (Intel Xeon).", "a search for a step's saddles with the learned potential PET-MAD, 2 runs (164 atoms): 7,328 to 8,073 s each on 16 vCPUs (AMD EPYC 9755, Intel Xeon 6975P-C).", "rev-vdW-DF2 search for a saddle and its ends in our DFT code, with the learned potential PET-MAD choosing the steps, 2 runs (164 atoms): 2,622 to 3,572 s each on 16 vCPUs (AMD EPYC, AMD EPYC 9755).", "rev-vdW-DF2 relaxation of a slab in our DFT code (112 atoms): 39 s on 16 vCPUs (AMD EPYC).", "rev-vdW-DF2 single point on a slab in our DFT code, with a search for lower electronic states, 3 runs (112 to 164 atoms): 30 to 547 s each on 16 vCPUs (AMD EPYC).", "r²SCAN+rVV10 single point on a slab in our DFT code, with a search for lower electronic states, 2 runs (112 to 164 atoms): 181 to 267 s each on 16 vCPUs (AMD EPYC).", "optB88-vdW single point on a slab in our DFT code, with a search for lower electronic states, 2 runs (112 to 164 atoms): 49 to 193 s each on 16 vCPUs (AMD EPYC, Intel Xeon).", "RPBE single point on a slab in our DFT code, with a search for lower electronic states, 2 runs (112 to 164 atoms): 39 to 187 s each on 16 vCPUs (AMD EPYC, Intel Xeon).", "searches for saddles and their ends with a learned potential, and not DFT (164 atoms): 24 s on one shared H100.", "rev-vdW-DF2 force constants of an adsorbate by finite differences in our DFT code, 9 runs (164 atoms): 989 to 2,025 s each on 16 vCPUs (AMD EPYC, Intel Xeon)."]}